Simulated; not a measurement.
{"material": "amorphous SiO₂/largely crystalline HfO₂ with an oxide layer of 75% Be and 25% Ga", "family": "dipole layers between amorphous silica and largely crystalline hafnia", "design": {"dopant": "Ga", "codopant": "Be", "share": 75}, "added_cations_1e14_per_cm2": {"Be": 5.44, "Ga": 1.81}, "method": "Learned potentials made this structure. NEP89 quenched the two films, and PET-MAD relaxed them, and then, with every mass set to 25 u, melted the middle of the stack at 5000 K, held it at 3200 K for 4.5 ps, cooled it to 1400 K in 9 ps and then to 100 K, and relaxed it. r²SCAN at 500 eV (PAW, Γ point, dipole correction) then relaxed it for up to 12 steps, towards 0.12 eV/Å. Atoms tagged 0 stayed where the potentials put them, and those tagged 2 moved as one body. The undoped stacks' and crystalline oxides' values were calculated beforehand in the DFT code, with the same PAW files. A threshold shift is the vacuum step of a blank, which is the same stack with a layer of HfO₂, less this stack's.", "check_against_measurements": "This method missed its check: for six elements, differences between mean shifts were 0.32 V off, where 0.25 was allowed and predicting no change gives 0.44. That supports a large change's direction, and not its size. The other quantities are unchecked. No measured shift was compared for Be. No measured shift was compared for Ga.", "limits": "There is no silicon channel, gate metal or fixed charge, and the layer was put at the interface by hand. The potentials have no explicit long-range electrostatics. PET-MAD's energies favour large dipoles more than r²SCAN's do, so it probably exaggerates differences between layers. The slab's free faces can set its gap. The melt's height is fixed by an assumed volume for each oxide, which the added thickness mostly repeats.", "note": "This is one small glass. Its step scatters from glass to glass by 0.6 to 1.2 V, depending on the layer, so only the mean of many is a prediction. A state's shares are as the DFT code divides it among the atoms, and another division would give other shares.", "zero_of_the_shifts": "The blank only adds HfO₂ to HfO₂, which should shift nothing, yet its vacuum step lies 0.26 ± 0.05 V from that of the stack with no layer, for an unknown cause. So the zero of these shifts is unsure by about that much, and those from the blank were mostly more negative than the measured ones.", "threshold_shift_of_all_cells_V": {"mean": 0.144, "standard_error": 0.078, "cells": 127, "mean_from_the_stack_with_no_layer": 0.412}, "r2SCAN": {"vacuum_step_hafnia_less_silica_eV": -1.296, "slab_gap_eV": 3.588, "highest_filled_state_shares": {"Si": 0.0, "O": 0.93, "Hf": 0.02, "Be": 0.03, "Ga": 0.01}, "lowest_empty_state_shares": {"Si": 0.0, "O": 0.44, "Hf": 0.56, "Be": 0.0, "Ga": 0.0}, "threshold_shift_V": -0.122, "largest_force_left_eV_per_angstrom": 0.086, "dopants": {"Be": {"effective_coordination_number": 3.1, "oxygen_bond_angstrom": 1.57, "share_of_its_oxygens_on_Si": 0.47, "share_of_its_oxygens_on_Hf": 0.63}, "Ga": {"effective_coordination_number": 3.88, "oxygen_bond_angstrom": 1.842, "share_of_its_oxygens_on_Si": 0.38, "share_of_its_oxygens_on_Hf": 0.62}}, "Si_O_Si_bridges": 41, "oxygens_on_one_Si": 14, "O_O_bonds": 0}, "structure_from_the_learned_potentials": {"cell_angstrom": [10.5, 10.5, 28.0], "elements": "Si O O Si Si Si Si O O Si Si O Si O O O O O O Si O O Si O O O O Si O Si O Si O O O O O O Si O O O Si O Si O Si Si O Si O Si Si O O Si O O O O O O O Si O Si O O O O O O O O O Hf Hf Hf O O O Hf O Hf O Hf O Hf Hf Hf O O O Hf O O Hf Hf O O Hf Hf O O O Hf O O Hf O O Hf O O O O O Hf Hf O O Hf O O Hf O O Hf Hf O O O O O O O O O O O Hf O O O Be Be Be Be O O O Ga O O Be Be O O O O Ga", "tags": "00011000001101010111011001100101111101110100111110001101111001001010101012121222221222212211211211212121112211121121212211221222211121121121112211111111111111111", "positions_angstrom": [[0.76, 0.581, 6.018], [4.452, 4.374, 8.184], [8.65, 3.185, 6.907], [4.693, 9.667, 13.389], [9.034, 4.43, 10.668], [4.683, 7.5, 6.717], [5.706, 1.906, 6.11], [0.191, 9.733, 6.725], [2.17, 0.05, 5.366], [8.631, 1.666, 6.318], [6.606, 7.391, 10.747], [5.004, 7.332, 10.512], [9.533, 9.768, 7.867], [0.912, 7.448, 15.305], [4.379, 6.017, 6.105], [9.659, 3.644, 12.07], [1.183, 1.844, 6.943], [1.147, 9.739, 11.695], [7.192, 6.784, 9.373], [6.808, 2.585, 11.431], [5.341, 3.475, 5.846], [5.542, 9.961, 9.346], [6.83, 3.672, 15.259], [3.704, 10.429, 7.62], [3.813, 7.754, 8.073], [5.306, 10.335, 12.054], [9.094, 5.95, 11.107], [9.352, 4.511, 7.511], [2.787, 3.875, 6.207], [0.197, 7.5, 13.809], [4.206, 8.718, 5.727], [8.991, 2.856, 13.33], [10.29, 10.003, 9.304], [8.442, 3.477, 14.807], [9.917, 1.681, 14.029], [1.253, 1.472, 10.458], [7.197, 1.58, 5.568], [6.884, 6.673, 12.206], [3.222, 4.32, 9.289], [7.575, 3.721, 10.57], [8.646, 0.603, 7.56], [3.201, 3.598, 10.784], [1.56, 3.396, 7.155], [2.054, 3.38, 8.7], [3.655, 7.301, 9.617], [9.314, 6.756, 13.612], [2.148, 8.516, 11.912], [2.762, 1.925, 10.912], [2.62, 8.23, 10.401], [7.62, 7.162, 7.866], [9.89, 1.242, 5.325], [4.726, 0.668, 8.651], [6.273, 10.24, 10.772], [2.931, 1.669, 12.462], [8.622, 8.436, 7.863], [0.263, 0.18, 10.708], [7.192, 8.91, 10.952], [3.843, 1.347, 9.833], [6.158, 2.212, 15.475], [9.582, 4.357, 9.107], [0.354, 4.46, 6.876], [9.436, 0.407, 11.607], [4.675, 0.869, 5.391], [4.265, 4.461, 6.56], [8.181, 10.347, 14.781], [3.661, 10.243, 5.995], [2.94, 5.848, 9.64], [8.454, 5.859, 7.282], [10.357, 9.104, 14.069], [5.608, 1.663, 7.728], [7.618, 2.2, 12.792], [6.298, 7.531, 6.979], [0.307, 1.474, 18.934], [6.595, 1.586, 22.673], [4.258, 7.069, 17.379], [5.157, 1.585, 21.147], [4.078, 9.058, 17.843], [10.412, 5.08, 21.143], [6.269, 10.334, 20.86], [9.04, 5.079, 22.611], [3.743, 6.84, 20.668], [10.407, 1.584, 21.144], [3.594, 6.423, 14.818], [5.154, 8.586, 21.153], [3.741, 10.338, 20.665], [7.742, 10.333, 22.245], [9.001, 3.325, 20.66], [6.137, 6.207, 17.658], [7.745, 6.832, 22.245], [7.746, 3.33, 22.243], [1.324, 7.304, 12.644], [2.091, 8.374, 17.65], [3.784, 8.59, 22.625], [9.244, 1.394, 16.145], [4.114, 5.442, 12.642], [8.995, 6.835, 20.66], [2.415, 6.679, 16.426], [7.417, 10.053, 19.046], [1.343, 8.585, 22.672], [10.434, 5.255, 18.93], [2.492, 6.835, 22.25], [6.986, 3.322, 18.553], [6.278, 3.333, 20.852], [0.451, 2.622, 16.361], [8.525, 2.676, 17.475], [1.059, 10.184, 18.22], [1.028, 3.332, 20.852], [6.601, 5.081, 22.673], [4.56, 1.392, 16.399], [3.387, 8.811, 12.906], [10.213, 8.672, 19.01], [2.494, 3.332, 22.246], [5.442, 9.928, 16.643], [9.175, 7.967, 16.444], [1.021, 6.834, 20.859], [5.499, 8.986, 19.151], [1.019, 10.336, 20.859], [9.2, 6.902, 18.434], [2.49, 10.336, 22.249], [9.036, 8.584, 22.615], [7.784, 5.408, 18.612], [5.485, 6.481, 13.907], [3.785, 1.585, 22.621], [3.75, 3.331, 20.664], [0.75, 3.464, 18.234], [6.27, 6.835, 20.862], [1.348, 5.082, 22.672], [10.406, 8.585, 21.145], [5.161, 5.082, 21.148], [7.37, 7.921, 18.104], [3.01, 0.296, 17.644], [8.076, 10.452, 17.254], [8.992, 10.335, 20.658], [5.175, 4.82, 18.976], [2.597, 3.362, 18.413], [6.596, 8.584, 22.675], [6.942, 1.42, 19.257], [1.599, 4.945, 16.733], [1.343, 1.588, 22.674], [0.136, 10.267, 16.494], [7.349, 8.879, 15.969], [6.874, 1.211, 10.555], [3.789, 5.083, 22.617], [9.035, 1.579, 22.618], [2.92, 5.49, 13.648], [4.039, 3.538, 18.856], [10.36, 8.796, 15.769], [4.307, 4.114, 11.919], [6.472, 6.961, 15.763], [4.2, 0.332, 14.404], [5.739, 8.622, 14.059], [1.718, 3.576, 15.367], [1.772, 4.576, 13.914], [6.218, 4.688, 14.192], [3.349, 1.543, 13.886], [8.5, 6.421, 12.395], [6.548, 4.388, 16.709], [3.157, 2.363, 15.239], [5.386, 3.11, 11.841], [5.025, 2.489, 18.045], [9.367, 10.474, 13.348]]}, "structure_after_r2SCAN": {"cell_angstrom": [10.5, 10.5, 28.0], "elements": "Si O O Si Si Si Si O O Si Si O Si O O O O O O Si O O Si O O O O Si O Si O Si O O O O O O Si O O O Si O Si O Si Si O Si O Si Si O O Si O O O O O O O Si O Si O O O O O O O O O Hf Hf Hf O O O Hf O Hf O Hf O Hf Hf Hf O O O Hf O O Hf Hf O O Hf Hf O O O Hf O O Hf O O Hf O O O O O Hf Hf O O Hf O O Hf O O Hf Hf O O O O O O O O O O O Hf O O O Be Be Be Be O O O Ga O O Be Be O O O O Ga", "tags": "00011000001101010111011001100101111101110100111110001101111001001010101012121222221222212211211211212121112211121121212211221222211121121121112211111111111111111", "positions_angstrom": [[0.76, 0.581, 6.018], [4.452, 4.374, 8.184], [8.65, 3.185, 6.907], [4.813, 9.734, 13.302], [9.071, 4.495, 10.65], [4.683, 7.5, 6.717], [5.706, 1.906, 6.11], [0.191, 9.733, 6.725], [2.17, 0.05, 5.366], [8.631, 1.666, 6.318], [6.662, 7.459, 10.703], [5.054, 7.401, 10.51], [9.533, 9.768, 7.867], [1.096, 7.525, 15.203], [4.379, 6.017, 6.105], [9.767, 3.682, 11.967], [1.183, 1.844, 6.943], [1.216, 9.814, 11.637], [7.208, 6.764, 9.364], [6.875, 2.618, 11.405], [5.341, 3.475, 5.846], [5.598, 9.993, 9.317], [7.014, 3.74, 15.129], [3.704, 10.429, 7.62], [3.813, 7.754, 8.073], [5.463, 10.413, 11.996], [9.201, 6.018, 11.052], [9.352, 4.511, 7.511], [2.787, 3.875, 6.207], [0.339, 7.547, 13.731], [4.206, 8.718, 5.727], [9.131, 2.877, 13.22], [10.342, 9.992, 9.264], [8.627, 3.514, 14.696], [10.086, 1.714, 13.885], [1.273, 1.526, 10.398], [7.197, 1.58, 5.568], [7.016, 6.77, 12.151], [3.223, 4.335, 9.285], [7.571, 3.857, 10.626], [8.646, 0.603, 7.56], [3.263, 3.597, 10.764], [1.56, 3.396, 7.155], [2.054, 3.38, 8.7], [3.699, 7.32, 9.619], [9.455, 6.797, 13.551], [2.235, 8.606, 11.848], [2.781, 1.941, 10.893], [2.676, 8.304, 10.339], [7.62, 7.162, 7.866], [9.89, 1.242, 5.325], [4.726, 0.668, 8.651], [6.398, 10.308, 10.694], [2.928, 1.664, 12.437], [8.622, 8.436, 7.863], [0.313, 0.218, 10.635], [7.3, 8.963, 10.844], [3.856, 1.333, 9.833], [6.357, 2.281, 15.361], [9.582, 4.357, 9.107], [0.354, 4.46, 6.876], [9.471, 0.43, 11.502], [4.675, 0.869, 5.391], [4.265, 4.461, 6.56], [8.3, 10.408, 14.625], [3.661, 10.243, 5.995], [2.986, 5.864, 9.671], [8.454, 5.859, 7.282], [10.499, 9.152, 13.961], [5.608, 1.663, 7.728], [7.75, 2.218, 12.719], [6.298, 7.531, 6.979], [0.512, 1.578, 18.746], [6.813, 1.698, 22.47], [4.47, 7.184, 17.2], [5.375, 1.697, 20.944], [4.281, 9.157, 17.676], [10.63, 5.192, 20.94], [6.487, 10.446, 20.657], [9.258, 5.191, 22.408], [3.961, 6.952, 20.464], [10.625, 1.696, 20.941], [3.74, 6.472, 14.686], [5.373, 8.698, 20.95], [3.959, 10.45, 20.461], [7.96, 10.445, 22.042], [9.22, 3.437, 20.456], [6.342, 6.3, 17.51], [7.963, 6.945, 22.042], [7.964, 3.442, 22.04], [1.448, 7.362, 12.551], [2.287, 8.477, 17.511], [4.002, 8.702, 22.422], [9.435, 1.492, 15.994], [4.291, 5.463, 12.528], [9.213, 6.947, 20.457], [2.609, 6.768, 16.308], [7.632, 10.154, 18.86], [1.561, 8.697, 22.469], [10.652, 5.366, 18.731], [2.71, 6.947, 22.046], [7.21, 3.424, 18.39], [6.496, 3.445, 20.648], [0.654, 2.697, 16.189], [8.744, 2.786, 17.314], [1.269, 10.287, 18.037], [1.247, 3.444, 20.649], [6.819, 5.193, 22.47], [4.74, 1.489, 16.28], [3.485, 8.918, 12.816], [10.419, 8.78, 18.819], [2.712, 3.444, 22.043], [5.657, 10.033, 16.502], [9.367, 8.064, 16.289], [1.24, 6.946, 20.656], [5.707, 9.088, 18.964], [1.238, 10.448, 20.655], [9.407, 7.006, 18.244], [2.708, 10.448, 22.046], [9.254, 8.697, 22.412], [8.0, 5.507, 18.445], [5.64, 6.531, 13.808], [4.003, 1.697, 22.418], [3.968, 3.443, 20.46], [0.964, 3.567, 18.051], [6.488, 6.948, 20.658], [1.567, 5.194, 22.469], [10.624, 8.697, 20.942], [5.379, 5.194, 20.945], [7.569, 8.021, 17.94], [3.212, 0.398, 17.453], [8.302, 10.544, 17.084], [9.21, 10.447, 20.455], [5.365, 4.923, 18.793], [2.81, 3.446, 18.218], [6.814, 8.696, 22.472], [7.202, 1.522, 19.082], [1.784, 5.034, 16.548], [1.561, 1.7, 22.47], [0.343, 10.362, 16.321], [7.522, 8.961, 15.824], [6.979, 1.288, 10.46], [4.007, 5.196, 22.414], [9.253, 1.692, 22.415], [3.088, 5.549, 13.508], [4.245, 3.62, 18.698], [10.544, 8.9, 15.633], [4.402, 4.092, 11.876], [6.684, 7.019, 15.616], [4.34, 0.398, 14.325], [5.839, 8.672, 13.962], [1.9, 3.664, 15.19], [1.934, 4.629, 13.714], [6.423, 4.746, 14.045], [3.485, 1.598, 13.815], [8.627, 6.507, 12.332], [6.73, 4.471, 16.566], [3.364, 2.485, 15.117], [5.427, 3.026, 11.862], [5.236, 2.557, 17.944], [9.503, 10.51, 13.238]]}, "run_times": ["melt and quench of 2 cells with the learned potential PET-MAD, 64 runs (161 atoms): 1,880 to 5,848 s each on 4 vCPUs (AMD EPYC, Intel Xeon).", "r²SCAN relaxation, 127 runs (161 atoms): 128 to 845 s each on 16 vCPUs (AMD EPYC, Intel Xeon).", "HSE06 single point, 4 runs (161 atoms): 317 to 617 s each on 16 vCPUs (AMD EPYC)."]}